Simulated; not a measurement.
{"formula": "Na2TcF7", "space_group": "C2/c", "property": "altermagnetism and spin splitting", "method": {"name": "r²SCAN", "program": "dft", "known_error": "Its classing of a given order agreed with a second analysis for all 137 antiferromagnets in our tests, so it is as sure as the calculated order and structure."}, "notes": ["The remaining notes are on the crystal's structure and ground state.", "r²SCAN can choose the wrong magnetic order, or give one to a crystal that really has none."], "caution": "The crystal's structure or ground state is in some doubt; see the notes after the results.", "structure": {"cell": {"a": 12.428, "b": 6.13, "c": 8.604, "beta": 128.28}, "sites": [["Na", "8f", 0.1924, 0.0785, 0.2877], ["Tc", "4e", 0, 0.6259, 0.25], ["F", "4e", 0, 0.942, 0.25], ["F", "8f", 0.0869, 0.3288, 0.0258], ["F", "8f", 0.1193, 0.373, 0.3753], ["F", "8f", 0.1623, 0.2996, 0.7772]], "relaxed_in": "r²SCAN", "starting_structure": "a calculated one from the Alexandria database"}, "values": {"is_altermagnet": false, "largest_spin_moment_within_a_sphere_μB": 1.15}, "ground_state": {"method": "r²SCAN", "program": "dft", "energy_above_hull_meV_per_atom": 0, "magnetic_order": "antiferromagnetic"}, "notes_on_the_results": {"notes": ["In the calculated order, spins are opposed in all of the Tc–Tc pairs at 4.57 Å and in all at 5.13 Å. The real crystal's pattern can be another.", "It isn't an altermagnet, since an inversion takes one spin's atoms to the other's, which makes the two spins' bands the same at every k-point. None of the orders that were searched is one.", "The remaining notes are on the crystal's structure and ground state.", "Without a U, the gap in r²SCAN of a compound with moments on an open d shell can be several times too narrow."]}}